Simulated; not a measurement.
{"what": "The passage of one Ti atom through monolayer h-BN with a six-atom hole (one ring) whose 6 rim atoms each carry one H.", "series": ["Metals through monolayer h-BN with a six-atom hole (one ring) whose 6 rim atoms each carry one H (the metal changes)", "Ti through openings in monolayer h-BN (the opening changes)", "Ti through sheets with a six-atom hole (one ring) whose 6 rim atoms each carry one H (the sheet changes)"], "method": "Plane-wave PAW DFT in our DFT code, with a smooth cutoff about 510 eV, Gaussian smearing of 0.01 eV, a dipole correction and a search for lower electronic states at each minimum and top. Structures, and every value that names no other method, are from r²SCAN+rVV10 on Γ alone, at its own lattice constant. The values of HSE06+rVV10, rev-vdW-DF2, RPBE are single points at those structures, and not their own minima or saddles. HSE06's rVV10 has our DFT code's own fitted damping. RPBE has no dispersion. The periodic cell is neutral, with one guest, and the sheet free-standing, with no substrate, metal film or field. Energies are static, with no zero-point or thermal terms, and with collinear spin and no spin–orbit coupling.", "search": "The learned potential PET-MAD-S 1.6 proposed the structures: it dropped the atom on up to ten spots of each face (or of one, where they're alike) and put it at 16 random places in the sheet, all within 3.5 Å of the defect's middle, and relaxed 1 way through, of which 1 had its minima relaxed in DFT. The minima and tops given here were then relaxed in r²SCAN+rVV10, with every atom free and the cell fixed, the tops by a climbing elastic band. The atom was also dropped into the widest channel, and straight over the potential's best landing, in r²SCAN+rVV10 itself. The path is the lowest over all those hops, which may be joined through copies by symmetry. Hops that looked far lower than the highest weren't climbed. No path was tried on which the atom stays behind in place of one of the sheet's, so a lower route may exist.", "lab_check": "The barriers are unchecked, as we found no measured one for a metal's passage through a known opening. Against related measurements, mostly on supported sheets or bulk crystals, r²SCAN+rVV10 missed two of our marks. Taking a top under the free atom's energy plus 0.3 eV as passable, it gave 4 of 5 reported outcomes (3 of them inferred with DFT's help), but not the only one that was blocked, Au at bilayer silica. For K on graphene it gave a binding 46% (0.46 eV) stronger, and a height just over 7% lower, than those on graphite, against marks of 25% and 7%. It met our marks on 6 bond lengths in graphene's holes (1.2% off on average; 4 are EXAFS fits of N-doped carbon powders) and on adatoms' sites and magnetism (5 of 6 right, but not Co's site).", "known_errors": "The search can miss a lower path or minimum. A second one, with other random starts and twice the effort, moved 5 of 58 random cases' barriers by over 0.1 eV: one down by 0.4 eV (53%), and four up by 8 to 14%. Another learned potential led DFT to a barrier over 0.1 eV lower in 2 of 27 (by 4 to 5%), and to such a deeper minimum in 1 of 28 (by 7% of its binding). Cells about twice as large moved 10 barriers by 0.05 eV on average (1.5% of their mean, but 45% of the smallest), and their binding energies by up to 7%, though the cases that depend most on the k-mesh weren't among them. In 4 cases VASP, on the same structures, differed by up to 0.02 eV in the barrier (at most 8%) and up to 0.13 eV in the binding energy (29% of that one).", "definitions": "A minimum counts if the guest has pulled none of the sheet's atoms from its place and lies within 4.3 Å of the defect's axis, or else only where no other was found. A landing is the lowest such one that an atom dropped from that side relaxed into, which can lie within the sheet, or at which the proposed paths stopped at over 0.5 Å from the middle on that side, if the way from there has the same top. A barrier is the path's top over that landing, so it leaves out the energy to get away again afterwards. The binding energy is the free atom's and the empty sheet's, less that of the deepest minimum that counts, which needn't lie on the path. A height is over the sheet's middle plane, as that lies about the atom. The solid metal is hcp Ti.", "doubts": ["Some of these results are doubtful; see the notes after them."], "empty_sheet": {"cell": "B33N33H6", "unstrained_lattice_constant_A": 2.499, "faces_are_alike": true, "widest_straight_channel_radius_to_the_nuclei_A": 1.73, "buckling_A": 0.03, "cell_moment_muB": {"r²SCAN+rVV10": 0.0, "HSE06+rVV10": 0.0, "rev-vdW-DF2": 0.0, "RPBE": 0.0}, "highest_filled_and_lowest_empty_level_from_the_upper_vacuum_eV": {"r²SCAN+rVV10": [-6.09, -1.19], "HSE06+rVV10": [-6.64, -1.07]}, "about": "This is the lowest form that was found from starts near the plain cut. One whose atoms have hopped to other sites could be lower.", "largest_move_as_the_opening_relaxed_A": 0.18}, "free_atom_moment_muB": {"r²SCAN+rVV10": 4.0, "HSE06+rVV10": 2.0, "rev-vdW-DF2": 3.47, "RPBE": 3.67}, "outcome": "In r²SCAN+rVV10 the cell's moment is 4 μB at the upper landing and 2 at the top, so the barrier assumes that the spin changes freely on the way.", "energies": {"barrier_from_above_eV": {"r²SCAN+rVV10": 0.64, "HSE06+rVV10": 0.71, "rev-vdW-DF2": 0.31, "RPBE": 0.36}, "binding_energy_eV": {"r²SCAN+rVV10": 0.9, "HSE06+rVV10": 0.73, "rev-vdW-DF2": 0.94, "RPBE": 0.48}, "top_over_the_free_atom_eV": {"r²SCAN+rVV10": -0.26, "HSE06+rVV10": -0.02, "rev-vdW-DF2": -0.63, "RPBE": -0.12}, "deepest_minimum_over_the_solid_metal_eV": {"r²SCAN+rVV10": 3.98}, "top_over_the_solid_metal_eV": {"r²SCAN+rVV10": 4.62}, "deepest_minimum_over_an_adatom_on_the_perfect_sheet_eV": {"r²SCAN+rVV10": -0.06, "HSE06+rVV10": -0.04, "rev-vdW-DF2": -0.03, "RPBE": -0.11}, "top_over_an_adatom_on_the_perfect_sheet_eV": {"r²SCAN+rVV10": 0.58, "HSE06+rVV10": 0.67, "rev-vdW-DF2": 0.29, "RPBE": 0.25}}, "agreement": {"barrier_from_above": "The 4 functionals span 0.40 eV (62% of r²SCAN+rVV10's value), and agree on the sign.", "binding_energy": "The 4 functionals span 0.46 eV (51% of r²SCAN+rVV10's value), and agree on the sign.", "top_over_the_free_atom": "The 4 functionals span 0.61 eV (235% of r²SCAN+rVV10's value), and agree on the sign."}, "rates": {"about": "log₁₀ of the passages a second of an atom at the upper landing, by Arrhenius's law with an assumed, and not calculated, attempt frequency of 10¹³ per second. It leaves out getting away on the far side, and the atom's leaving by easier ways.", "at_100_C": {"r²SCAN+rVV10": 4.4, "HSE06+rVV10": 3.4, "rev-vdW-DF2": 8.8, "RPBE": 8.1, "spread_in_decades": 5.4}, "at_400_C": {"r²SCAN+rVV10": 8.2, "HSE06+rVV10": 7.7, "rev-vdW-DF2": 10.7, "RPBE": 10.3, "spread_in_decades": 3.0}}, "landing_from_above": {"height_A": 1.94, "nearest_neighbours_A": {"H": [2.3], "B": [2.4, 2.47], "N": [2.46, 2.46]}, "guest_hirshfeld_moment_muB": 3.21, "guest_bader_charge_e": 0.42, "largest_move_of_a_sheet_atom_A": 0.52, "cell_moment_muB": {"r²SCAN+rVV10": 4.0, "HSE06+rVV10": 4.0, "rev-vdW-DF2": 4.0, "RPBE": 4.0}, "highest_filled_and_lowest_empty_level_from_the_upper_vacuum_eV": {"r²SCAN+rVV10": [-3.3, -2.09], "HSE06+rVV10": [-3.59, -2.0]}}, "top_of_the_path": {"height_A": -0.13, "nearest_neighbours_A": {"H": [1.83, 2.05], "B": [2.16], "N": [2.45]}, "guest_hirshfeld_moment_muB": 1.77, "guest_bader_charge_e": 0.95, "largest_move_of_a_sheet_atom_A": 1.14, "cell_moment_muB": {"r²SCAN+rVV10": 2.0, "HSE06+rVV10": 2.0, "rev-vdW-DF2": 2.0, "RPBE": 2.0}, "highest_filled_and_lowest_empty_level_from_the_upper_vacuum_eV": {"r²SCAN+rVV10": [-3.34, -2.43], "HSE06+rVV10": [-3.67, -2.22]}, "energy_of_bending_the_sheet_alone_eV": 2.41}, "path": {"about": "From above to below, in r²SCAN+rVV10. Energies count from the landing from above, and the images' include the smearing's entropy.", "steps": [{"minimum_eV": 0.0, "height_A": 1.94, "nearest_neighbours_A": {"H": [2.3], "B": [2.4, 2.47], "N": [2.46, 2.46]}}, {"hop": "climbed", "top_eV": 0.34, "images_height_A": [1.94, 1.65, 1.52, 0.81, 0.6], "images_eV": [0.0, 0.04, 0.08, 0.34, 0.33], "images_cell_moment_muB": [4.0, 4.0, 4.0, 4.0, 4.0]}, {"minimum_eV": 0.33, "height_A": 0.6, "nearest_neighbours_A": {"H": [1.91, 1.95], "N": [2.21], "B": [2.55]}}, {"hop": "climbed", "top_eV": 0.64, "images_height_A": [0.6, 0.96, 0.35, -0.13, -0.34, -0.96, -0.61], "images_eV": [0.52, 0.23, 0.46, 0.64, 0.41, 0.23, 0.52], "images_cell_moment_muB": [2.0, 2.0, 2.0, 2.0, 2.0, 2.0, 2.0], "its_dips_relaxed": [{"minimum_eV": 0.23, "height_A": 0.99, "nearest_neighbours_A": {"H": [1.82, 2.08], "N": [2.17], "B": [2.2]}}, {"minimum_eV": 0.23, "height_A": -0.99, "nearest_neighbours_A": {"H": [1.82, 2.09], "N": [2.17], "B": [2.2]}}]}, {"minimum_eV": 0.33, "height_A": -0.61, "nearest_neighbours_A": {"H": [1.91, 1.96], "N": [2.21], "B": [2.56]}}, {"hop": "a copy of another by symmetry", "top_eV": 0.34, "images_height_A": [-0.6, -0.81, -1.52, -1.65, -1.94], "images_eV": [0.33, 0.34, 0.08, 0.04, 0.0], "images_cell_moment_muB": [4.0, 4.0, 4.0, 4.0, 4.0]}, {"minimum_eV": 0.0, "height_A": -1.94, "nearest_neighbours_A": {"H": [2.3], "B": [2.4, 2.47], "N": [2.46, 2.46]}}], "crosses_this_far_from_the_axis_A": 0.7}, "structures": {"about": "Cartesian positions in Å, from r²SCAN+rVV10, of the guest and of 24 of the sheet's atoms about its way.", "cell": [[14.996, 0.0, 0.0], [-7.498, 12.987, 0.0], [0.0, 0.0, 14.0]], "empty": ["B -1.25 3.62 0.00", "N 0.00 2.95 0.00", "B 2.51 -2.89 0.01", "N 2.56 -1.48 0.01", "B 2.53 1.46 0.01", "N 3.75 0.73 0.01", "B 1.25 3.62 0.00", "N 2.51 2.89 0.01", "B 3.76 -0.72 0.01", "N -3.75 0.73 -0.01", "B -2.51 -2.89 -0.01", "N -1.25 -3.62 -0.01", "B -3.76 -0.72 -0.01", "N -2.56 -1.48 -0.02", "B -2.53 1.46 -0.01", "N -2.51 2.89 0.00", "B 0.00 -2.92 0.00", "N 1.25 -3.62 0.00", "H 0.00 -1.73 -0.01", "H -1.69 -0.97 -0.02", "H -1.50 0.86 -0.01", "H 0.00 1.95 0.01", "H 1.50 0.86 0.01", "H 1.69 -0.97 0.02"], "landing_from_above": ["Ti 1.39 -2.05 1.87", "B -1.25 3.61 0.04", "N 0.00 2.94 0.01", "B 2.52 -2.91 -0.15", "N 2.55 -1.47 -0.22", "B 2.53 1.46 -0.18", "N 3.76 0.73 -0.17", "B 1.25 3.61 -0.04", "N 2.51 2.89 -0.10", "B 3.77 -0.72 -0.17", "N -3.76 0.73 0.14", "B -2.52 -2.89 0.13", "N -1.26 -3.61 0.10", "B -3.76 -0.73 0.15", "N -2.56 -1.48 0.20", "B -2.53 1.46 0.14", "N -2.51 2.88 0.09", "B -0.01 -2.91 0.13", "N 1.26 -3.61 -0.02", "H 0.01 -1.69 0.07", "H -1.70 -0.97 0.25", "H -1.50 0.86 0.18", "H 0.00 1.94 0.03", "H 1.50 0.87 -0.28", "H 1.72 -0.98 -0.51"], "top_of_the_path": ["Ti 0.20 -0.65 -0.14", "B -1.25 3.62 0.12", "N 0.00 2.97 0.28", "B 2.48 -2.92 0.13", "N 2.49 -1.45 0.27", "B 2.55 1.49 0.03", "N 3.75 0.73 0.10", "B 1.25 3.63 0.16", "N 2.51 2.90 0.13", "B 3.74 -0.72 0.12", "N -3.74 0.72 -0.23", "B -2.50 -2.92 -0.30", "N -1.26 -3.60 -0.17", "B -3.75 -0.73 -0.32", "N -2.56 -1.49 -0.55", "B -2.52 1.45 -0.07", "N -2.49 2.88 0.03", "B -0.01 -2.80 0.01", "N 1.25 -3.61 0.11", "H -0.15 -1.96 1.09", "H -1.81 -1.09 -1.11", "H -1.47 0.83 -0.01", "H 0.00 1.98 0.46", "H 1.51 0.93 -0.21", "H 1.94 -1.15 1.09"]}, "notes_on_the_results": {"doubts": ["One end of the highest band was in another electronic state than its minimum, and 0.19 eV from it."]}, "run_times": ["relaxation with r²SCAN+rVV10 in our DFT code (2 atoms): 4 s on 8 vCPUs (AMD EPYC).", "starting structures, relaxed by the learned potential PET-MAD-S 1.6 (72 atoms): 82 s on 4 vCPUs (AMD EPYC).", "r²SCAN+rVV10 relaxations in our DFT code, with searches for lower electronic states, 16 runs (72 to 73 atoms): 33 to 1,157 s each on 16 vCPUs (AMD EPYC, Intel Xeon).", "a search for resting places and paths, by the learned potential PET-MAD-S 1.6 (73 atoms): 638 s on 8 vCPUs (Intel Xeon).", "r²SCAN+rVV10 climbing elastic band in our DFT code, with a search for lower electronic states at its top, 5 runs (73 atoms): 1,351 to 2,844 s each on 16 vCPUs (AMD EPYC, Intel Xeon).", "single points in our DFT code, with searches for lower electronic states, by r²SCAN+rVV10, rev-vdW-DF2, RPBE, 4 runs (1 to 73 atoms): 76 to 505 s each on 16 vCPUs (AMD EPYC).", "HSE06+rVV10 single point in our DFT code, started from r²SCAN+rVV10's, with searches for lower electronic states, 3 runs (72 to 73 atoms): 22 to 31 s each on one H200.", "single points in our DFT code, with searches for lower electronic states, by r²SCAN+rVV10 (72 atoms): 33 s on 16 vCPUs (AMD EPYC).", "HSE06+rVV10 single point in our DFT code, started from r²SCAN+rVV10's, with searches for lower electronic states (1 atoms): 19 s on one H100.", "r²SCAN+rVV10 single points of the free atom in our DFT code, from 2 starts of its spin, with searches for lower electronic states (1 atoms): 123 s on 8 vCPUs (AMD EPYC).", "rev-vdW-DF2 single points of the free atom in our DFT code, from 2 starts of its spin, with searches for lower electronic states (1 atoms): 105 s on 8 vCPUs (Intel Xeon).", "RPBE single points of the free atom in our DFT code, from 2 starts of its spin, with searches for lower electronic states (1 atoms): 50 s on 8 vCPUs (AMD EPYC).", "HSE06+rVV10 single points of the free atom in our DFT code, from 2 starts of its spin, with searches for lower electronic states (1 atoms): 210 s on 8 vCPUs (AMD EPYC).", "r²SCAN+rVV10 relaxation of the solid metal in our DFT code (2 atoms): 12 s on 8 vCPUs (AMD EPYC)."]}